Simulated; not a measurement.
{"formula": "YFe4Sn6", "space_group": "I-42m", "property": "relaxed structure and formation energy", "method": {"name": "r²SCAN", "program": "dft", "known_error": "On magnetic metals in our tests, it missed measured formation enthalpies by 0.08 eV per atom and volumes by 2% on average. Its competing phases and elements may have used any of our builds. Put on one zero, their energies agreed within 0.13 meV per atom in nine of ten, but about one magnetic run in fifty ended in another state."}, "notes": ["A learned potential took the relaxation's first steps, and DFT finished it. No distortion of lower symmetry was looked for, except any that an order of spins or orbitals brings, so the crystal may be unstable against one.", "The values with spin–orbit coupling rest on a further run, with no atom moved and the spins started along c. All the others leave it out.", "The hull is built from a list of measured and predicted phases of these elements, in the same method. Most of those were relaxed by a learned potential and then loosely by DFT, which in a few left the potential's cell as it was.", "In our tests the cohesive energies of 22 transition metals missed by 0.4 eV per atom on average, and a compound carries its elements' errors in proportion.", "The states at the Fermi level are averaged over about 0.1 eV.", "A label such as Sn1 counts that element's sites, in the structure's order.", "The formation energy is relative to hcp Y (ferromagnetic in r²SCAN, unlike the real metal; the moments lower that metal by about 40 meV per Y atom), ferromagnetic bcc Fe and grey Sn.", "Our list of phases has no other structure of this formula, so none was compared.", "r²SCAN puts the magnetic metals Cr, Fe and Co too low in energy beside many of their compounds, so one that has been made can seem unstable, most of all where that element is among its competing phases. In our tests, the formation energies of CoSb, Co₂P, Zr₂Co, HfCo₂, FeGe, FeSi and Cr₃Si lay about 0.1 to 0.2 eV per atom above measured ones, but those of Pt's alloys with Cr or Fe (CrPt₃, FePt, FePt₃ and Fe₃Pt) lay about as far below. r²SCAN puts grey tin, the reference for Sn, about 0.1 eV per atom too far below white tin, the metal (against the real difference in Mehl et al., arXiv:2010.07168). So a metal's formation energy can be about 0.1 eV too high for each Sn atom, as our fit to measured intermetallics also finds, with a wide scatter. That changes its energy above the hull only where elemental Sn is a competing phase.", "r²SCAN can give a metal moments that are too large, or that the real one lacks, and can choose the wrong order."], "structure": {"cell": {"a": 6.889, "c": 9.518}, "sites": [["Y", "2a", 0, 0, 0], ["Fe", "8i", 0.1534, 0.1534, 0.4387], ["Sn", "4c", 0, 0.5, 0], ["Sn", "8i", 0.1887, 0.1887, 0.718]], "relaxed_in": "r²SCAN", "before_relaxation": {"source": "a guess, made by putting other elements into another crystal's structure, and relaxing or resizing it with learned potentials", "space_group": "I-42m", "cell": {"a": 6.829, "c": 9.607}, "sites": [["Y", "2a", 0, 0, 0], ["Fe", "8i", 0.1539, 0.1539, 0.4348], ["Sn", "4c", 0, 0.5, 0], ["Sn", "8i", 0.1883, 0.1883, 0.7154]]}}, "values": {"formation_energy_eV_per_atom": -0.017, "energy_above_hull_meV_per_atom": 158, "cohesive_energy_eV_per_atom": 3.87, "band_gap_eV": 0.0, "states_at_fermi_level_per_eV_per_atom": 0.36, "unenhanced_sommerfeld_coefficient_mJ_per_K2_per_mol_of_atoms": 0.85, "density_g_per_cm3": 7.53, "volume_Å3_per_atom": 20.53, "magnetic_order": "ferromagnetic", "kind_of_order_is_decided_in_this_method": true, "net_moment_μB_per_formula_unit": 9.25, "formation_energy_with_spin_orbit_eV_per_atom": -0.015, "band_gap_with_spin_orbit_eV": 0.0, "states_at_fermi_level_with_spin_orbit_per_eV_per_atom": 0.38, "dimensions_of_bonding": 3, "is_polar": false, "nearest_neighbours_Å": {"Fe–Fe": 2.41, "Fe–Sn": 2.6, "Y–Sn": 3.25}, "neighbours": {"Y": "12 Sn (4 at 3.25, 4 at 3.44 and 4 at 3.67 Å) and 4 Fe at 3.43 Å", "Fe": "2 Fe at 2.41 Å, 6 Sn (1 at 2.60, 3 at 2.68 and 2 at 2.80 Å) and 1 Y at 3.43 Å [1 more Fe at 2.99 Å]", "Sn1": "4 Fe at 2.68 Å, 4 Sn at 3.25 Å and 2 Y at 3.44 Å", "Sn2": "4 Fe (1 at 2.60, 1 at 2.68 and 2 at 2.80 Å), 2 Y at 3.25 and 3.67 Å and 9 Sn at 3.25 to 3.68 Å"}, "lowest_mixture_of_other_formulas": [{"formula": "Fe", "share_of_atoms": 0.364}, {"formula": "Y2Sn5", "space_group": "Pmmn", "share_of_atoms": 0.318, "formation_energy_eV_per_atom": -0.549, "structure_is_by_analogy": true}, {"formula": "Sn", "share_of_atoms": 0.318}], "energy_above_that_mixture_meV_per_atom": 158}, "notes_on_the_results": {"notes": ["The relaxed crystal is itself among the listed phases, one built by analogy with a form of YRu₄Sn₆."]}, "run_times": {"relaxation_and_ground_state": ["The learned potential PET-OMat, first guess at the structure, which DFT may not use (11 atoms): 13 s on 4 vCPUs (Intel Xeon).", "r²SCAN single point, 5 runs: from 21 s (11 atoms, 192 k-points, light settings) to 57 s (11 atoms, 192 k-points, spin-polarised, light settings) on 4 vCPUs, summing to 3.0 min.", "r²SCAN single point, 9 runs (spin-polarised): from 8 s (11 atoms, 192 k-points, light settings) to 95 s (22 atoms, 96 k-points, light settings) on 16 vCPUs, summing to 6.0 min.", "r²SCAN relaxation, 7 runs (spin-polarised): from 32 s (11 atoms, 192 k-points, 9 steps) to 3.4 min (22 atoms, 96 k-points, 7 steps) on 16 vCPUs, summing to 12 min.", "r²SCAN single point with band energies (11 atoms, 384 k-points, bands at 106 k-points, spin-polarised): 66 s on 16 vCPUs (Intel Xeon).", "r²SCAN single point with density of states (11 atoms, 75 k-points, 600-point k-mesh for the density of states, spin-polarised): 33 s on 16 vCPUs (Intel Xeon).", "r²SCAN+SOC single point with density of states (11 atoms, 75 k-points, 600-point k-mesh for the density of states): 30 s on 16 vCPUs (AMD EPYC).", "Together these used 5.6 vCPU-hours."]}}